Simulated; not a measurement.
{"formula": "MgIn5Ga2", "space_group": "I4/mmm", "property": "plasma frequency and Fermi velocity", "method": {"name": "r²SCAN", "program": "The DFT code and BoltzTraP2 26.3.1", "known_error": "In our tests on 28 metals, its plasma frequencies missed the measured ones by 13% in the median and were mostly too high, most of all in the magnets Fe and FeSn, at 1.7 and 2.6 times the measured."}, "notes": ["BoltzTraP2 interpolated the bands from 5019 irreducible k-points. The sums over the Fermi surface are at 300 K, without spin–orbit coupling. The plasma frequency is Drude's, unscreened. All electrons are taken to have one mean free path λ, which isn't calculated. Correlations that make electrons heavier are left out."], "caution": "The crystal's structure or ground state is in some doubt; see the notes after the results.", "values": {"plasma_frequency_eV": 8.84, "rms_fermi_velocity_1e5_m_per_s": 12.6, "resistivity_times_mean_free_path_1e-16_ohm_m2": 8.35, "lowest_plasma_frequency_eV": 8.56, "highest_plasma_frequency_eV": 9.38, "resistivity_times_mean_free_path_along_best_axis_1e-16_ohm_m2": 7.39, "resistivity_times_mean_free_path_along_worst_axis_1e-16_ohm_m2": 8.93}, "structure": {"cell": {"a": 7.872, "c": 6.149}, "sites": [["Mg", "2a", 0, 0, 0], ["In", "2b", 0, 0, 0.5], ["In", "8f", 0.25, 0.25, 0.25], ["Ga", "4c", 0, 0.5, 0]], "relaxed_in": "r²SCAN", "starting_structure": "a calculated one from the Alexandria database"}, "ground_state": {"method": "r²SCAN", "program": "dft", "energy_above_hull_meV_per_atom": 114, "magnetic_order": "none"}, "notes_on_the_results": {"notes": ["The plasma frequency is 8.56 eV in the ab plane and 9.38 along c, with a root mean square of 8.84. On their own k-mesh, these sums have 0.45 states per eV and atom at the Fermi level.", "The resistivity times λ is 8.93 × 10⁻¹⁶ Ω m² in the ab plane and 7.39 along c, with a harmonic mean of 8.35.", "The remaining notes are on the crystal's structure and ground state.", "The crystal's relaxation moved far from the starting structure."]}, "run_times": {"this_property": ["r²SCAN single point with band energies (8 atoms, 256 k-points, bands at 46 k-points): 12 s on 4 vCPUs (AMD EPYC).", "r²SCAN single point with band energies, 11 runs (8 atoms, 256 k-points): from 9 s (bands at 126 k-points) to 50 s (bands at 2,510 k-points) on 16 vCPUs (AMD EPYC), summing to 4.1 min.", "BoltzTraP2, band interpolation and Boltzmann transport, 5 runs (8 atoms, 7 bands): from 12 s (126 irreducible k-points) to 38 s (1,739 irreducible k-points) on 4 vCPUs (AMD EPYC), summing to 98 s.", "BoltzTraP2, band interpolation and Boltzmann transport (8 atoms, 7 bands, 5,019 irreducible k-points): 2.2 min on 32 vCPUs (AMD EPYC).", "Together these used 2.4 vCPU-hours."]}}